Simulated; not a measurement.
{"material": "amorphous SiO₂/largely crystalline HfO₂ with an oxide layer of 50% Mg and 50% Tm, at 3.6×10¹⁴ cations/cm²", "family": "thinner and thicker dipole layers between amorphous silica and largely crystalline hafnia", "design": {"dopant": "Mg", "codopant": "Tm", "share": 50, "cations": 4}, "added_cations_1e14_per_cm2": {"Mg": 1.81, "Tm": 1.81}, "method": "Learned potentials made this structure. NEP89 quenched the two films, and PET-MAD relaxed them, and then, with every mass set to 25 u, melted the middle of the stack at 5000 K, held it at 3200 K for 4.5 ps, cooled it to 1400 K in 9 ps and then to 100 K, and relaxed it. r²SCAN in our DFT code at 500 eV (PAW, Γ point, dipole correction) then relaxed it for up to 12 steps, towards 0.12 eV/Å. Atoms tagged 0 stayed where the potentials put them, and those tagged 2 moved as one body. The undoped stacks' and crystalline oxides' values were calculated beforehand in our DFT code, with the same PAW files. A threshold shift is the vacuum step of a blank, which is the same stack with a layer of HfO₂, less this stack's. The learned potential is poor for open 4f shells, so it melted Lu in place of Tm, and only the DFT relaxation tells the two apart. There Tm is trivalent, with its 4f electrons held in the core, so their levels are left out of the gap. The blank's layer has as many cations as this one. What HSE06 adds to the blank is taken from a blank with eight. No cell was tested for whether bonds still join the silica to the hafnia.", "check_against_measurements": "At this dose the method failed its check. With La, Al and Y, mean shifts from the blank were 0.165 V off, where predicting no shift gives 0.166, though the three came out in the measured order. From the stack with no layer, which wasn't the check's zero, they were 0.05 V off. The measured values were interpolated or scaled from other doses, and the other elements and quantities are unchecked at this one. Measured with Mg alone, in other stacks: −0.2 V (Ritzenthaler et al., ICICDT 2015) and −0.5 V (Sato et al., VLSI Symposium 2008), both at unknown doses. No measured shift was compared for Tm.", "limits": "There is no silicon channel, gate metal or fixed charge, and the layer was put at the interface by hand. The potentials have no explicit long-range electrostatics. PET-MAD's energies favour large dipoles more than r²SCAN's do, so it probably exaggerates differences between layers. The slab's free faces can set its gap. The melt's height is fixed by an assumed volume for each oxide, which the added thickness mostly repeats.", "note": "This is one small glass. Its step scatters from glass to glass by 0.6 to 1.2 V, depending on the layer, so only the mean of many is a prediction. A state's shares are as our DFT code divides it among the atoms, and another division would give other shares.", "caution": "Some of these results are doubtful; see the notes after them.", "zero_of_the_shifts": "The blank only adds HfO₂ to HfO₂, which should shift nothing, yet its vacuum step lies 0.21 ± 0.05 V from that of the stack with no layer, for an unknown cause. So the zero of these shifts is unsure by about that much, and those from the blank were mostly more negative than the measured ones.", "threshold_shift_of_all_cells_V": {"mean": -0.26, "standard_error": 0.084, "cells": 127, "mean_from_the_stack_with_no_layer": -0.047}, "r2SCAN": {"vacuum_step_hafnia_less_silica_eV": -1.034, "slab_gap_eV": 4.419, "highest_filled_state_shares": {"Si": 0.01, "O": 0.94, "Hf": 0.04, "Mg": 0.01, "Tm": 0.0}, "lowest_empty_state_shares": {"Si": 0.0, "O": 0.39, "Hf": 0.61, "Mg": 0.0, "Tm": 0.0}, "threshold_shift_V": -0.312, "largest_force_left_eV_per_angstrom": 0.114, "dopants": {"Mg": {"effective_coordination_number": 4.39, "oxygen_bond_angstrom": 2.042, "share_of_its_oxygens_on_Si": 0.67, "share_of_its_oxygens_on_Hf": 0.56}, "Tm": {"effective_coordination_number": 5.03, "oxygen_bond_angstrom": 2.23, "share_of_its_oxygens_on_Si": 0.64, "share_of_its_oxygens_on_Hf": 0.45}}, "Si_O_Si_bridges": 39, "oxygens_on_one_Si": 17, "O_O_bonds": 0}, "structure_from_the_learned_potentials": {"cell_angstrom": [10.5, 10.5, 27.0], "elements": "Si O Si O O Si Si O Si O O O O Si O Si O O O O Si O Si O O Si Si Si O O O O Si O O Si O O O Si O O O Si O Si O O O O O O O Si Si O O O O O O O Si Si Si O Si O O Si O O Hf Hf Hf Hf Hf O O O Hf Hf O Hf Hf O O O O O O Hf O O O O O O Hf Hf O Hf O O O O O O Hf O O O Hf O Hf O Hf Hf O O O O O Hf O Hf O O O O O Hf Hf O Hf Hf O O O O O O O O Mg O O Tm O Tm O O Mg", "tags": "111100101001000000000101111000010101001010100010101100110001111111110011222122222111221121121212111112121112121222121121221212121221122121112122111111111", "positions_angstrom": [[7.404, 4.851, 8.869], [4.428, 1.821, 11.96], [0.638, 0.82, 12.372], [10.001, 10.002, 12.191], [0.617, 8.298, 5.54], [5.634, 7.336, 8.22], [5.496, 5.098, 11.104], [6.863, 6.361, 8.67], [10.034, 7.418, 10.917], [8.092, 10.269, 7.616], [0.619, 5.64, 5.675], [5.004, 7.869, 9.617], [3.835, 1.949, 5.049], [0.667, 4.243, 6.505], [4.625, 6.351, 7.394], [8.202, 0.136, 6.021], [4.425, 3.103, 7.291], [7.179, 9.641, 5.209], [0.771, 4.534, 8.104], [8.822, 2.155, 8.25], [4.677, 1.736, 8.129], [6.326, 4.268, 9.973], [8.435, 2.931, 6.883], [2.603, 8.764, 9.249], [3.944, 4.954, 11.047], [4.028, 8.497, 13.227], [3.464, 1.157, 10.865], [1.352, 7.004, 6.135], [7.817, 1.752, 5.898], [5.42, 7.312, 5.048], [9.778, 3.491, 6.183], [0.334, 6.193, 10.098], [3.579, 0.453, 5.692], [7.473, 0.524, 12.605], [2.006, 3.444, 6.073], [3.786, 8.669, 10.326], [9.753, 10.49, 5.541], [1.272, 7.04, 7.769], [5.627, 8.758, 12.899], [5.799, 8.831, 5.614], [4.256, 10.175, 10.759], [2.869, 7.014, 5.587], [1.914, 0.933, 11.331], [7.788, 0.97, 8.664], [6.238, 1.427, 8.453], [0.658, 9.84, 6.037], [0.852, 3.857, 10.649], [2.009, 0.063, 5.482], [8.905, 4.684, 9.432], [0.725, 9.852, 7.646], [8.189, 0.514, 10.16], [8.502, 7.544, 11.162], [3.978, 0.544, 7.27], [3.627, 3.347, 5.895], [0.405, 6.332, 13.91], [0.11, 8.58, 9.878], [5.976, 8.555, 7.207], [4.214, 4.76, 5.296], [7.401, 4.099, 7.406], [3.519, 7.484, 14.325], [0.301, 7.005, 12.35], [3.72, 1.859, 9.442], [5.866, 2.988, 15.037], [0.037, 4.667, 9.55], [8.784, 0.585, 11.679], [6.235, 5.979, 12.123], [1.122, 8.528, 8.614], [0.753, 7.691, 14.733], [4.566, 9.791, 5.131], [4.319, 6.324, 5.791], [9.876, 1.809, 11.912], [3.351, 7.991, 11.754], [6.894, 4.4, 20.42], [9.481, 2.646, 21.519], [4.231, 9.649, 21.512], [5.486, 0.396, 12.89], [9.484, 9.646, 21.516], [8.334, 0.9, 21.944], [5.485, 6.147, 19.936], [2.763, 6.149, 20.131], [1.647, 4.4, 20.423], [5.641, 6.021, 17.772], [4.095, 4.27, 18.239], [0.273, 2.605, 17.673], [9.48, 6.145, 21.518], [5.525, 4.402, 21.895], [9.487, 4.627, 17.423], [9.338, 2.519, 16.069], [0.275, 7.902, 21.885], [3.884, 9.166, 16.623], [6.778, 2.579, 16.373], [1.648, 7.9, 20.415], [7.184, 6.114, 16.304], [8.333, 4.4, 21.947], [6.68, 0.959, 18.329], [0.274, 4.395, 21.893], [1.577, 5.256, 13.641], [1.433, 7.947, 18.234], [2.836, 4.464, 16.72], [2.509, 7.764, 16.039], [9.426, 7.768, 17.501], [6.896, 7.894, 20.417], [6.352, 7.921, 18.157], [2.76, 2.652, 20.135], [9.308, 9.909, 16.091], [3.7, 10.051, 13.705], [6.67, 4.364, 18.332], [0.236, 2.642, 19.937], [5.353, 2.731, 17.895], [8.015, 6.145, 20.125], [1.478, 5.953, 16.391], [5.482, 2.658, 19.936], [6.898, 0.899, 20.417], [2.76, 9.65, 20.124], [0.207, 9.698, 17.75], [5.524, 0.901, 21.884], [7.906, 8.123, 16.166], [5.322, 9.845, 17.749], [8.334, 7.892, 21.944], [1.406, 4.334, 18.321], [8.01, 2.651, 20.13], [3.084, 7.903, 21.942], [1.393, 0.872, 18.246], [4.231, 2.651, 21.522], [1.427, 9.628, 16.143], [1.645, 0.899, 20.418], [9.601, 5.537, 14.538], [3.084, 0.898, 21.943], [1.056, 0.626, 13.901], [0.233, 9.65, 19.931], [5.525, 7.9, 21.888], [8.416, 4.465, 15.666], [8.117, 0.97, 16.725], [3.084, 4.403, 21.952], [4.233, 6.15, 21.521], [0.146, 6.18, 17.87], [5.483, 9.645, 19.929], [3.953, 6.36, 16.772], [6.935, 3.914, 14.305], [9.435, 0.937, 18.152], [0.24, 6.145, 19.938], [4.584, 3.646, 15.795], [0.274, 0.894, 21.891], [8.007, 9.647, 20.135], [10.333, 9.427, 14.394], [6.748, 9.835, 16.316], [8.3, 8.119, 14.303], [1.95, 5.358, 11.615], [4.278, 1.123, 17.308], [2.796, 0.662, 15.658], [5.4, 1.558, 14.466], [1.838, 2.688, 16.314], [7.286, 7.538, 12.666]]}, "structure_after_r2SCAN": {"cell_angstrom": [10.5, 10.5, 27.0], "elements": "Si O Si O O Si Si O Si O O O O Si O Si O O O O Si O Si O O Si Si Si O O O O Si O O Si O O O Si O O O Si O Si O O O O O O O Si Si O O O O O O O Si Si Si O Si O O Si O O Hf Hf Hf Hf Hf O O O Hf Hf O Hf Hf O O O O O O Hf O O O O O O Hf Hf O Hf O O O O O O Hf O O O Hf O Hf O Hf Hf O O O O O Hf O Hf O O O O O Hf Hf O Hf Hf O O O O O O O O Mg O O Tm O Tm O O Mg", "tags": "111100101001000000000101111000010101001010100010101100110001111111110011222122222111221121121212111112121112121222121121221212121221122121112122111111111", "positions_angstrom": [[7.416, 4.851, 8.859], [4.401, 1.835, 11.917], [0.626, 0.883, 12.302], [10.01, 10.046, 12.15], [0.617, 8.298, 5.54], [5.634, 7.336, 8.22], [5.533, 5.043, 11.073], [6.863, 6.361, 8.67], [10.036, 7.425, 10.849], [8.092, 10.269, 7.616], [0.619, 5.64, 5.675], [5.033, 7.904, 9.604], [3.835, 1.949, 5.049], [0.667, 4.243, 6.505], [4.625, 6.351, 7.394], [8.202, 0.136, 6.021], [4.425, 3.103, 7.291], [7.179, 9.641, 5.209], [0.771, 4.534, 8.104], [8.822, 2.155, 8.25], [4.677, 1.736, 8.129], [6.361, 4.215, 9.95], [8.435, 2.931, 6.883], [2.649, 8.787, 9.144], [3.986, 4.909, 10.976], [4.045, 8.444, 13.102], [3.429, 1.188, 10.822], [1.352, 7.004, 6.135], [7.817, 1.752, 5.898], [5.42, 7.312, 5.048], [9.778, 3.491, 6.183], [0.316, 6.206, 10.025], [3.579, 0.453, 5.692], [7.467, 0.532, 12.598], [2.006, 3.444, 6.073], [3.787, 8.692, 10.255], [9.753, 10.49, 5.541], [1.272, 7.04, 7.769], [5.627, 8.72, 12.73], [5.799, 8.831, 5.614], [4.228, 10.2, 10.715], [2.869, 7.014, 5.587], [1.872, 0.974, 11.23], [7.788, 0.97, 8.664], [6.238, 1.427, 8.453], [0.658, 9.84, 6.037], [0.867, 3.885, 10.646], [2.009, 0.063, 5.482], [8.907, 4.664, 9.431], [0.725, 9.852, 7.646], [8.173, 0.51, 10.157], [8.498, 7.565, 11.021], [3.978, 0.544, 7.27], [3.627, 3.347, 5.895], [0.429, 6.309, 13.808], [0.182, 8.602, 9.881], [5.976, 8.555, 7.207], [4.214, 4.76, 5.296], [7.401, 4.099, 7.406], [3.584, 7.402, 14.183], [0.286, 7.012, 12.274], [3.701, 1.888, 9.412], [5.907, 2.947, 14.816], [0.034, 4.664, 9.541], [8.772, 0.609, 11.669], [6.268, 5.938, 12.076], [1.143, 8.535, 8.59], [0.793, 7.668, 14.616], [4.566, 9.791, 5.131], [4.319, 6.324, 5.791], [9.839, 1.855, 11.884], [3.311, 7.969, 11.643], [7.003, 4.37, 20.176], [9.591, 2.616, 21.275], [4.34, 9.619, 21.268], [5.465, 0.359, 12.766], [9.593, 9.616, 21.272], [8.444, 0.87, 21.7], [5.594, 6.117, 19.692], [2.872, 6.118, 19.888], [1.757, 4.369, 20.179], [5.718, 5.986, 17.544], [4.187, 4.244, 18.031], [0.351, 2.586, 17.434], [9.59, 6.115, 21.274], [5.634, 4.372, 21.651], [9.551, 4.576, 17.21], [9.41, 2.483, 15.843], [0.384, 7.871, 21.641], [3.94, 9.157, 16.444], [6.857, 2.555, 16.128], [1.757, 7.87, 20.171], [7.234, 6.073, 16.077], [8.442, 4.369, 21.703], [6.785, 0.937, 18.09], [0.383, 4.365, 21.649], [1.61, 5.252, 13.513], [1.521, 7.909, 17.988], [2.914, 4.454, 16.518], [2.557, 7.748, 15.899], [9.494, 7.728, 17.299], [7.006, 7.864, 20.173], [6.45, 7.895, 17.904], [2.87, 2.621, 19.891], [9.362, 9.861, 15.902], [3.703, 9.99, 13.577], [6.777, 4.328, 18.078], [0.345, 2.611, 19.693], [5.441, 2.714, 17.672], [8.124, 6.115, 19.881], [1.536, 5.912, 16.177], [5.591, 2.627, 19.692], [7.007, 0.869, 20.173], [2.87, 9.62, 19.88], [0.278, 9.674, 17.53], [5.633, 0.871, 21.64], [7.954, 8.093, 15.98], [5.41, 9.826, 17.52], [8.444, 7.862, 21.7], [1.487, 4.308, 18.094], [8.119, 2.621, 19.886], [3.193, 7.873, 21.698], [1.495, 0.844, 17.986], [4.34, 2.621, 21.278], [1.48, 9.615, 15.927], [1.754, 0.869, 20.174], [9.626, 5.503, 14.394], [3.193, 0.868, 21.699], [1.112, 0.688, 13.803], [0.342, 9.62, 19.687], [5.634, 7.87, 21.644], [8.433, 4.404, 15.478], [8.202, 0.941, 16.501], [3.193, 4.372, 21.708], [4.342, 6.12, 21.277], [0.2, 6.135, 17.642], [5.593, 9.615, 19.685], [4.003, 6.35, 16.612], [6.974, 3.846, 14.051], [9.526, 0.916, 17.925], [0.349, 6.114, 19.694], [4.671, 3.664, 15.591], [0.384, 0.864, 21.647], [8.116, 9.616, 19.891], [10.428, 9.416, 14.245], [6.804, 9.82, 16.071], [8.333, 8.076, 14.125], [2.002, 5.448, 11.507], [4.37, 1.104, 17.132], [2.861, 0.664, 15.516], [5.353, 1.508, 14.346], [1.916, 2.687, 16.096], [7.302, 7.524, 12.528]]}, "notes_on_the_results": {"known_limit": "Where our DFT code holds a lanthanide's 4f shell in the core, it uses pslibrary's PAW files with an added f projector. That projector was set by agreement with VASP, so a repeat in VASP isn't wholly independent. "}, "run_times": ["melt and quench of 2 cells with the learned potential PET-MAD, 64 runs (153 atoms): 1,889 to 3,567 s each on 4 vCPUs (AMD EPYC, Intel Xeon).", "r²SCAN relaxation in our DFT code, 128 runs (153 atoms): 100 to 646 s each on 16 vCPUs (AMD EPYC, Intel Xeon).", "HSE06 single point in our DFT code, 4 runs (153 atoms): 414 to 759 s each on 16 vCPUs (AMD EPYC)."]}